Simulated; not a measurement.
{"material": "amorphous Sn₄₈Zn₃₄W₁₈ oxide", "nominal_atomic_percent": {"O": 64.79, "Sn": 16.9, "W": 6.34, "Zn": 11.97}, "how_its_cells_were_made": "The learned potential PET-MAD-S 1.6 cooled 6 melts of about 100 atoms (starting temperature 3100 to 3900 K) at 67 to 86 K/ps, with its pressure corrected to DFT's, to 45% of their starting temperature, and then to 300 K in a few ps. VASP, in r²SCAN+rVV10 without spin, then relaxed each glass's atoms and volume at 0 K. Springs kept the hot anions from pairing. So fast a quench leaves more disorder than a real glass has, and the composition may really crystallise or unmix.", "cell": "Number 3 of 6. One cell's values scatter about the glass's.", "atoms_in_the_cell": {"O": 64, "Sn": 17, "W": 6, "Zn": 12}, "structure": {"method": "A learned potential's quench, last relaxed in r²SCAN+rVV10 by our DFT code.", "cubic_cell_side_angstrom": 10.943, "positions_angstrom": {"O": [[2.16, 4.55, 5.81], [2.51, 2.43, 8.46], [4.97, 9.14, 10.57], [0.37, 0.89, 2.01], [9.16, 9.89, 7.42], [3.61, 9.3, 8.28], [5.92, 10.3, 7.88], [9.52, 0.23, 4.56], [7.14, 8.98, 0.84], [10.8, 7.32, 8.12], [7.5, 3.57, 6.08], [9.17, 7.43, 1.72], [0.56, 6.35, 1.86], [7.15, 0.29, 5.76], [7.38, 8.86, 9.23], [8.5, 5.88, 7.6], [7.75, 1.05, 10.06], [3.49, 0.7, 6.73], [2.2, 7.58, 3.63], [2.54, 6.17, 8.2], [8.57, 5.9, 4.0], [6.94, 4.17, 8.68], [1.01, 10.8, 7.71], [10.35, 3.58, 0.93], [5.99, 4.43, 2.92], [6.78, 2.26, 3.93], [4.26, 2.52, 4.61], [8.72, 6.92, 10.07], [7.86, 7.95, 6.3], [7.7, 4.03, 0.25], [10.1, 8.61, 4.27], [5.93, 5.83, 5.58], [4.73, 10.32, 4.41], [0.77, 9.18, 1.69], [3.42, 7.03, 6.01], [10.51, 1.19, 10.0], [5.89, 6.05, 0.31], [5.36, 3.15, 0.31], [5.66, 7.3, 3.04], [9.07, 1.93, 7.18], [0.51, 5.86, 4.61], [1.2, 3.6, 3.03], [5.95, 0.08, 1.93], [1.44, 10.37, 4.23], [9.98, 9.2, 10.16], [4.42, 4.52, 9.44], [1.79, 7.84, 10.4], [9.38, 10.17, 1.46], [9.67, 2.97, 4.22], [9.47, 3.7, 9.09], [3.73, 5.31, 3.81], [4.66, 3.89, 6.76], [5.38, 7.1, 8.43], [1.33, 2.12, 5.64], [2.01, 10.67, 10.52], [2.37, 3.09, 0.65], [3.48, 0.82, 2.32], [0.8, 5.26, 10.15], [8.42, 1.88, 1.59], [3.65, 8.99, 1.85], [4.2, 0.91, 9.94], [7.35, 8.94, 3.95], [3.05, 5.92, 1.2], [10.26, 4.27, 6.58]], "Sn": [[8.45, 9.68, 5.46], [5.13, 1.08, 3.43], [10.69, 10.21, 3.16], [0.15, 10.61, 0.23], [8.8, 7.86, 8.14], [5.73, 3.95, 4.98], [4.85, 5.82, 2.07], [7.06, 7.05, 4.56], [8.35, 1.83, 5.28], [10.18, 6.83, 3.37], [9.08, 2.5, 10.65], [2.13, 7.74, 1.51], [2.73, 0.2, 8.66], [3.09, 2.71, 6.46], [1.11, 4.56, 1.15], [0.42, 3.78, 4.96], [3.63, 2.81, 10.11]], "W": [[2.53, 6.19, 4.79], [1.2, 6.68, 9.17], [8.73, 4.12, 7.51], [6.17, 4.53, 10.27], [8.69, 8.33, 0.28], [5.29, 8.83, 8.89]], "Zn": [[2.03, 1.96, 2.36], [5.19, 10.77, 6.21], [7.18, 3.24, 2.07], [3.07, 9.82, 3.51], [7.58, 0.19, 0.91], [1.47, 0.15, 5.92], [7.69, 10.85, 8.55], [5.93, 9.13, 2.48], [3.89, 10.64, 0.64], [10.29, 0.72, 8.06], [10.11, 2.39, 2.46], [4.45, 5.67, 7.53]]}}, "density": {"method": "The volume that VASP's r²SCAN+rVV10 gave after the learned potential's quench.", "known_error": "It was 4% from the measured density (root mean square) in 45 oxide glasses and dense films.", "g_per_cm3": 6.25}, "thermal_conductivity": {"method": "Calculated by the harmonic theory of Allen and Feldman, in r²SCAN+rVV10 without spin, by our plane-wave PAW DFT code. That relaxed the cell's atoms again at its volume, to 0.003 eV/Å, and found its force constants by perturbation theory, at 500 eV and Γ. They were interpolated to 4×4×4 wavevectors, with the long-ranged forces of the Born charges. A mode's diffusivity sums its couplings to the others by the heat flux, and we gave that sum's delta function a Gaussian's standard deviation of 1 meV, which is four spacings of the lower half of the modes. The modes have Bose–Einstein statistics, and the structure is frozen at every temperature. Anharmonicity, the long free paths of sound waves, any electrons' heat and a film's interfaces are left out.", "known_error": "It usually reads low, and it failed its check on films. For about 55 bulk oxide glasses at room temperature, it gave a median 0.8 of the measured value, and 0.65 to 1.1 for eight in ten. About a quarter of those were measured as diffusivities, which we multiplied by our own heat capacities. For 19 oxide and nitride films the median was 0.8 too, but that range was 0.5 to 1.6, and it predicted the changes between one laboratory's films no better than assuming none. In–Zn and In–Ga–Zn oxides read 0.45 to 0.75, and no oxide of Hf or Zr could be checked. Other temperatures are nearly unchecked, and the cold values can be much lower still, as Si₃N₄'s was at 100 K.", "at_300_k_w_per_m_k": 0.652, "along_x_y_and_z_at_300_k_w_per_m_k": [0.641, 0.623, 0.693], "by_temperature_w_per_m_k": {"100 K": 0.374, "150 K": 0.486, "200 K": 0.562, "250 K": 0.615, "300 K": 0.652, "400 K": 0.699, "500 K": 0.725, "600 K": 0.741}}, "dielectric_response": {"method": "Perturbation theory in r²SCAN+rVV10 by our DFT code, on a shifted 2×2×2 mesh, with the ions' part from the harmonic modes at Γ. One soft mode can dominate that part in a cell.", "known_error": "These weren't themselves checked against measurements. In 356 oxide cells both constants were a median 2% above those of a method in VASP, whose static constant erred by about 25% against measured oxides. That one was 1.6 to 1.8 times too high for five of nine films with much La or Zr, and only 0.4 to 0.6 of the four highest measured constants, those of Nb₂O₅, SrTa₂O₆, LaLuO₃ and a bismuth borate.", "electronic_dielectric_constant": 4.0, "static_dielectric_constant": 14.4, "mean_born_charges_e": {"O": -2.0, "Sn": 4.12, "W": 5.2, "Zn": 2.24}}, "run_times": ["r²SCAN+rVV10 relaxation, perturbation theory with a field and Allen–Feldman sums in our DFT code (99 atoms): 581 s on 16 vCPUs (AMD EPYC)."]}